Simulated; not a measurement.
{"formula": "HfZrAl2", "space_group": "Amm2", "property": "orbital make-up of the electronic states", "method": {"name": "r²SCAN, with Löwdin's projections of the states", "program": "our DFT code", "known_error": "In our tests on 61 crystals, our DFT code and VASP agreed within 0.05 eV on a centre and 1 point on a share nine times in ten, but another choice of orbitals often changes a share by 10 to 60% of itself, and typically moves a centre by 0.1 eV, or by 0.3 for an early metal's d and 0.7 for a metal's p."}, "notes": ["Our DFT code projects the states on free atoms' orbitals, made orthogonal by Löwdin's method, and our own script averages over energy, so counts and shares are approximate.", "A shell's centre is the mean energy of the middle 80% of its filled states, over all its element's atoms, and its marks are the means around their 10% and 90% points. Its count includes its share of the bonds, so a formally empty shell has one too.", "Energies are from the Fermi level, and states are counted down to −17 eV. A shell may have gaps between its marks, so its centre is a mean and needn't be a level. Weight in a distant band can pull a mark far out, and the centre too.", "Densities of states are of both spins, and are converged to about 5%, except beside narrow peaks and in dips. Those at the Fermi level are averaged over about 0.1 eV, so beside a steep edge they take in its tail.", "The rest of the states lies in shells that aren't named, such as most elements' outer s, or in no orbital, as between the atoms. Most metals' empty p shells aren't projected on, so their neighbours' counts and shares take in part of that weight.", "These states are calculated without spin–orbit coupling, which would split Hf 5d."], "values": {"filled_shells": {"Hf 5d": {"electrons_per_atom": 3.1, "centre_eV": -1.59, "lower_mark_eV": -4.6, "upper_mark_eV": -0.3}, "Zr 4d": {"electrons_per_atom": 3.1, "centre_eV": -1.51, "lower_mark_eV": -4.4, "upper_mark_eV": -0.3}, "Al 3p": {"electrons_per_atom": 2.3, "centre_eV": -2.66, "lower_mark_eV": -6.1, "upper_mark_eV": -0.7}}, "states_at_the_fermi_level_per_eV_per_atom": 0.55, "mean_states_per_eV_per_atom_in_ranges_from_the_fermi_level": {"−1.5 to 0 eV": 0.84, "−0.3 to 0 eV": 0.72, "0 to 0.3 eV": 0.43, "0 to 1.5 eV": 0.45}, "shares_at_the_fermi_level_percent": {"Zr 4d": 41, "Hf 5d": 38, "Al 3p": 15, "the rest": 6}, "states_at_the_fermi_level_per_eV_per_atom_of_its_element": {"Hf 5d": 0.83, "Zr 4d": 0.89, "Al 3p": 0.16}}, "structure": {"cell": {"a": 4.274, "b": 3.308, "c": 10.86}, "sites": [["Hf", "2a", 0, 0, 0], ["Zr", "2b", 0.5, 0, 0.3219], ["Al", "2a", 0, 0, 0.7311], ["Al", "2b", 0.5, 0, 0.5898]], "relaxed_in": "r²SCAN", "starting_structure": "a calculated one from the Alexandria database"}, "ground_state": {"method": "r²SCAN", "program": "our DFT code", "energy_above_hull_meV_per_atom": 33, "magnetic_order": "none"}, "notes_on_the_results": {"notes": ["Within 1.5 eV of the Fermi level the density of states, per eV and atom and averaged over about 0.1 eV, is highest (1.20) at −0.40 eV. It stays above half of that from −0.88 to −0.03 eV. Within 1.5 eV of the Fermi level it is lowest (0.35) at +0.40 eV."]}, "run_times": {"this_property": ["Our DFT code, r²SCAN single point with density of states (4 atoms, 968 k-points, 6,615-point k-mesh for the density of states): 21 s on 16 vCPUs (AMD EPYC)."]}}